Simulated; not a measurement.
{"formula": "Y3BBi", "space_group": "Pm-3m", "property": "relaxed structure and formation energy", "method": {"name": "r²SCAN+rVV10", "program": "dft"}, "notes": ["A learned potential took the relaxation's first steps, and DFT finished it. No distortion of lower symmetry was looked for, except any that an order of spins or orbitals brings, so the crystal may be unstable against one.", "The values with spin–orbit coupling rest on a further run, with no atom moved. All the others leave it out. In our tests on four compounds of Pb, formation energies lay 0.12 eV per atom below measured enthalpies on average without the coupling, and 0.03 below with it.", "The hull is built from a list of measured and predicted phases of these elements, in the same method. Most of those were relaxed by a learned potential and then loosely by DFT, which in a few left the potential's cell as it was.", "In our tests the cohesive energies of 22 transition metals missed by 0.4 eV per atom on average, and a compound carries its elements' errors in proportion.", "Without spin–orbit coupling, which lowers free atoms of Tl, Pb, Bi and Po, the cohesive energy is too high.", "The states at the Fermi level are averaged over about 0.1 eV.", "Our list of phases has no other structure of this formula, so none was compared."], "structure": {"cell": {"a": 5.02}, "sites": [["Y", "3c", 0, 0.5, 0.5], ["B", "1b", 0.5, 0.5, 0.5], ["Bi", "1a", 0, 0, 0]], "relaxed_in": "r²SCAN+rVV10", "before_relaxation": {"source": "a calculated one from the Alexandria database", "space_group": "Pm-3m", "cell": {"a": 5.054}, "sites": [["Y", "3c", 0, 0.5, 0.5], ["B", "1b", 0.5, 0.5, 0.5], ["Bi", "1a", 0, 0, 0]]}}, "values": {"formation_energy_eV_per_atom": -0.601, "energy_above_hull_meV_per_atom": 69, "cohesive_energy_eV_per_atom": 4.98, "band_gap_eV": 0.0, "states_at_fermi_level_per_eV_per_atom": 0.53, "unenhanced_sommerfeld_coefficient_mJ_per_K2_per_mol_of_atoms": 1.25, "density_g_per_cm3": 6.38, "volume_Å3_per_atom": 25.31, "magnetic_order": "none", "formation_energy_with_spin_orbit_eV_per_atom": -0.579, "band_gap_with_spin_orbit_eV": 0.0, "states_at_fermi_level_with_spin_orbit_per_eV_per_atom": 0.53, "dimensions_of_bonding": 3, "is_polar": false, "nearest_neighbours_Å": {"Y–B": 2.51, "Y–Bi": 3.55}, "neighbours": {"Y": "2 B at 2.51 Å (180° apart), 8 Y at 3.55 Å and 4 Bi at 3.55 Å", "B": "6 Y at 2.51 Å [BY₆ octahedron]", "Bi": "12 Y at 3.55 Å [cuboctahedron]"}, "lowest_mixture_of_other_formulas": [{"formula": "Y5Bi3", "space_group": "Pnma", "share_of_atoms": 0.533, "formation_energy_eV_per_atom": -0.889, "structure_is_from": "the Materials Project"}, {"formula": "YB2", "space_group": "P6/mmm", "share_of_atoms": 0.3, "formation_energy_eV_per_atom": -0.653, "structure_is_from": "the Materials Project"}, {"formula": "Y", "share_of_atoms": 0.167}], "energy_above_that_mixture_meV_per_atom": 69}, "notes_on_the_results": {"notes": ["The formation energy is relative to hcp Y (ferromagnetic in r²SCAN+rVV10, unlike the real metal; the moments lower that metal by about 40 meV per Y atom), α-rhombohedral B and rhombohedral Bi.", "No lower state came from starting with parallel spins."], "on_the_method": {"known_error": "On compounds with a large volume per atom in our tests, it missed measured formation enthalpies by 0.06 eV per atom and volumes by 1.7% on average. Its competing phases and elements may have used any of our builds. Put on one zero, their energies agreed within 0.13 meV per atom in nine of ten, but about one magnetic run in fifty ended in another state."}}, "run_times": {"relaxation_and_ground_state": ["The learned potential PET-MAD, first guess at the structure, which DFT may not use (5 atoms): 10 s on 4 vCPUs (Intel Xeon).", "r²SCAN+rVV10 single point, 5 runs (5 atoms): from 7 s (5×5×5 k-mesh, spin-polarised) to 11 s (256 k-points, spin-polarised, light settings) on 4 vCPUs (Intel Xeon), summing to 43 s.", "r²SCAN+rVV10 relaxation (5 atoms, 500 k-points, 4 steps): 20 s on 4 vCPUs (Intel Xeon).", "r²SCAN+rVV10 single point with band energies (5 atoms, 500 k-points, bands at 100 k-points): 10 s on 4 vCPUs (Intel Xeon).", "r²SCAN+rVV10 single point with density of states (5 atoms, 128 k-points, 1,024-point k-mesh for the density of states): 9 s on 4 vCPUs (Intel Xeon).", "r²SCAN+rVV10+SOC single point with density of states (5 atoms, 128 k-points, 1,024-point k-mesh for the density of states): 17 s on 16 vCPUs (Intel Xeon).", "Together these used 11 vCPU-minutes."]}}